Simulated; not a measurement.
{"case": "Pt in place of Co at the interface of CoSi₂(001) on Si₀.₅Ge₀.₅(001)", "method": "The results below are calculated by density functional theory, and not measured. Each follows the name of its functional. The learned potential PET-MAD relaxed 162 starting structures. From its lowest, r²SCAN in our DFT code (PAW, 500 eV, Gaussian smearing of 0.1 eV) relaxed 11 to 0.02 eV/Å on a shifted 3×3 k-mesh, and gave the listed sites' values on 5×5. The slab has a dipole correction. Its two ends are held, at the distance that PET-MAD's relaxation or else the clean cell gave, unless r²SCAN's stress across it was over 0.3 GPa and so reset that. HSE06, also in our DFT code, ran on the whole cell at r²SCAN's structures. Its value is its difference from r²SCAN on 3×3, added to r²SCAN's. Taking that on 2×2 instead moves the energies and shifts that are given by up to 0.07 eV. For 2 of HSE06's sites our DFT code warned that a state with a gap or unpaired electrons might lie lower, which wasn't pursued. Band edges are the bulk crystal's in the same functional, placed in the cell by the potential at its atoms. For the lower density, only each region's lowest site, and any undistorted rival of a distorted one, were relaxed again by r²SCAN in a wider cell, with spin where they had it and values on 3×3. The meshes leave a change of under about 0.03 eV between the densities unresolved. A site has spin only where a moment is given. Nothing has spin–orbit coupling.", "check_against_measurements": "This method failed its check against measurements: r²SCAN missed 14 segregation and partition energies at silicides and germanides by 0.46 eV (root mean square), against 0.28 eV for guessing zero, though nearly all of those rest on one study each and about half weren't at equilibrium. Its shifts at the lowest site missed 22 measured changes in the effective barrier, mostly at unknown densities of dopant, by 0.26 eV, against 0.29 eV for guessing no change, and had the right sign for only 11 of the 15 that were 0.1 eV or more. No measurement tested the segregation energy from the semiconductor's interior, which site is lowest, the barriers themselves, or any value in HSE06 or at the lower density.", "numerical_checks": "In 24 cases at contacts, r²SCAN single points in VASP came within 0.08 eV of our DFT code's for one segregation energy each and any shift, and a finer k-mesh moved those by up to 0.04 eV. A longer search found no lower site for that energy but for a form of Se in Si that only a dense sheet can take. A slab thinner by a fifth moved four dopants' energies at one contact by up to 0.07 eV from the semiconductor's interior and 0.13 eV from the metal's.", "limits": "This is one ordered interface at 0 K, with one dopant atom in each cell. It has no steps, dislocations, vacancies, clusters or second phases, which can dominate a real sample, and nothing tests whether so much of the dopant would dissolve.", "interface": "Calculated figures here are r²SCAN's, unless another method is named. CoSi₂ (fluorite type, space group Fm-3m, with a = 5.32 Å before straining) is laid with its (001) face on Si₀.₅Ge₀.₅(001), and its [1 0 0] direction along the semiconductor's [1 0 0]. The semiconductor has r²SCAN's own lattice, and the contact is strained to fit it, by +4.4% both along that direction and across it. That leaves it under a mean tension of 6.9 GPa, which a relaxed film lacks. That stress lowers a dopant's energy inside the contact by about 0.21 eV for each 5 Å³ that it adds, and does the opposite for one that shrinks the crystal. The SiGe is an ordered stand-in for the random alloy, in which every atom has two Si and two Ge neighbours. The Si₀.₅Ge₀.₅ ends in a plane of 2 Si and 2 Ge. The next plane has 2 Si, and the one over it 8 Si. At the interface, 2 Si lie off the contact's own sites, and are counted with it. The bonds from the semiconductor to the contact, up to 1.2 times the sum of the covalent radii, are 4 Si–Si of 2.29 to 2.39 Å and 4 Ge–Si of 2.34 to 2.42 Å. The slab has 29 Å of the semiconductor under 14 Å of the contact. The contact's far face is held on the strained crystal's sites, and is bare. Hydrogen closes every bond of the semiconductor's far face. The learned potential PET-MAD searched over where each crystal ends and how the two lie, with single atoms of Co and Si added or removed, and r²SCAN relaxed 10 of its lowest structures. The lowest of those was taken. Short anneals with that potential then found no lower arrangement of the same atoms. The search may have missed a lower structure, and kept only abrupt ones, so any mixing or further reaction of the two crystals is left out. The structure wasn't compared with a measured one.", "definitions": "The segregation energy is that of the cell with Pt on the lowest site found at the interface, less that with it on the lowest found in one side's interior, both in place of Co. It is negative where the dopant prefers the interface, which reaches from about 3.9 Å under the boundary to 3.8 Å over it. The boundary is the height at which Si₀.₅Ge₀.₅, below, meets CoSi₂. The energies in sites count from that lowest site at the interface. Every cell is neutral and has one dopant, so in an interior too the dopants form a sheet. Its carriers can pass to the other side, 1 to 2 nm away, so that reference isn't a bulk crystal's at a set Fermi level. The shift is the doped cell's barrier for electrons less the clean cell's, from the electrostatic potential at the deep atoms of each side, so that it includes any band bending in the first 1 to 2 nm. The barrier for holes changes by as much the other way. A barrier lies between the Fermi level and a band edge of bulk Si₀.₅Ge₀.₅, and is negative where the Fermi level is in that band. Pt was also tried in place of Ge or Si or as an interstitial, with DFT only where the potential put that near the lowest. Sites that replace different atoms are compared at the chemical potentials that the crystals Si, Ge and CoSi₂ set.", "warnings": ["In r²SCAN the fit leaves CoSi₂ under a mean tension of 6.9 GPa, which can move a misfitting dopant's energy there by tenths of an eV from a relaxed film's."], "dopant_density_in_1e14_per_cm2": 1.62, "segregation_energy_eV": {"from the interior of CoSi₂": {"r2SCAN": 0.21, "HSE06": 0.23}}, "electron_barrier_shift_eV": {"r2SCAN": -0.12, "HSE06": -0.15}, "lowest_site_at_the_interface": {"relaxed_in": "r2SCAN", "place": "the third atomic layer of CoSi₂", "sort": "in place of Co", "height_over_the_boundary_A": 3.1, "neighbours": "8 Si at 2.38 to 2.57 Å", "replaces_atom": 95}, "barriers_eV": {"r2SCAN": {"clean": {"for electrons": 0.4, "for holes": 0.2}, "doped": {"for electrons": 0.28, "for holes": 0.32}}, "HSE06": {"clean": {"for electrons": 0.59, "for holes": 0.34}, "doped": {"for electrons": 0.44, "for holes": 0.49}}}, "at_a_lower_density_in_r2SCAN": {"dopant_density_in_1e14_per_cm2": 0.81, "segregation_energy_eV": {"from the interior of CoSi₂": 0.25}, "electron_barrier_shift_eV": -0.06, "neighbours_at_the_interface": "8 Si at 2.40 to 2.57 Å"}, "over_all_sorts_of_site_in_r2SCAN": {"lowest_sort": {"at the interface": "in place of Co", "inside Si₀.₅Ge₀.₅": "in place of Ge", "inside CoSi₂": "in place of Co"}, "segregation_energy_eV": {"from the interior of Si₀.₅Ge₀.₅": -1.87, "from the interior of CoSi₂": 0.21}, "electron_barrier_shift_eV": -0.12}, "sites": [{"relaxed_in": "r2SCAN", "place": "the interior of Si₀.₅Ge₀.₅", "sort": "in place of Ge", "height_over_the_boundary_A": -15.7, "neighbours": "2 Si at 2.33 Å and 2 Ge at 2.43 Å", "replaces_atom": 46, "counts_as_the_interface": false, "energy_eV": {"r2SCAN": 1.87}}, {"relaxed_in": "r2SCAN", "place": "the interior of Si₀.₅Ge₀.₅", "sort": "in place of Si", "height_over_the_boundary_A": -15.7, "neighbours": "2 Si at 2.33 Å and 2 Ge at 2.42 Å", "replaces_atom": 44, "counts_as_the_interface": false, "energy_eV": {"r2SCAN": 1.91}}, {"relaxed_in": "r2SCAN", "place": "the interface", "sort": "as an interstitial", "height_over_the_boundary_A": 0.7, "neighbours": "5 Si at 2.33 to 2.46 Å and 1 Ge at 2.45 Å", "largest_move_of_another_atom_A": 0.6, "counts_as_the_interface": true, "energy_eV": {"r2SCAN": 0.16}, "electron_barrier_shift_eV": {"r2SCAN": 0.08}}, {"relaxed_in": "r2SCAN", "place": "the third atomic layer of CoSi₂", "sort": "in place of Co", "height_over_the_boundary_A": 3.1, "neighbours": "8 Si at 2.38 to 2.57 Å", "replaces_atom": 95, "counts_as_the_interface": true, "energy_eV": {"r2SCAN": 0.0, "HSE06": 0.0}, "electron_barrier_shift_eV": {"r2SCAN": -0.12, "HSE06": -0.15}}, {"relaxed_in": "r2SCAN", "place": "the interior of CoSi₂", "sort": "in place of Co", "height_over_the_boundary_A": 8.3, "neighbours": "8 Si at 2.48 to 2.49 Å", "replaces_atom": 131, "counts_as_the_interface": false, "energy_eV": {"r2SCAN": -0.21, "HSE06": -0.23}}], "change_in_an_electrons_potential_energy": {"about": "In r²SCAN, with the dopant on that lowest site: the median over the other atoms in slices of 4 Å, against the deep atoms of Si₀.₅Ge₀.₅.", "height_over_the_boundary_A": [-29, -25, -22, -19, -14, -10, -6, -2, 2, 6, 10, 13], "eV": [0.0, 0.0, 0.0, 0.0, 0.0, 0.0, 0.0, 0.0, -0.03, 0.05, 0.12, 0.12]}, "structures": {"about": "Cartesian positions in Å, both relaxed in r²SCAN. The doped one has the lowest site at the interface, and began from PET-MAD's relaxed structure. Atoms count from 1.", "cell": [[5.5488, 5.5488, 0.0], [-5.5488, 5.5488, 0.0], [0.0, 0.0, 58.5218]], "boundary_z": 37.38, "held_atoms": [1, 2, 3, 5, 17, 18, 19, 21, 33, 34, 35, 36, 37, 38, 39, 40, 140, 141, 142, 148, 149, 150, 156, 157, 158, 164, 165, 166], "clean": ["Si -1.168 4.295 7.867", "Ge 1.553 7.168 7.828", "Si -0.082 8.240 9.183", "Si -1.411 6.861 10.554", "Ge -2.792 5.506 9.125", "Ge 1.311 9.671 10.528", "Si 5.502 5.513 11.938", "Si -1.378 9.678 13.321", "Ge -2.764 8.304 11.919", "Ge 1.336 1.368 13.312", "Si -0.050 2.745 14.710", "Si 4.167 6.909 16.096", "Ge 2.784 5.526 14.701", "Ge 1.335 4.140 16.093", "Si -0.050 5.525 17.485", "Ge 2.783 8.302 17.483", "Si -1.167 9.845 7.867", "Ge 1.554 1.619 7.828", "Si -0.081 2.692 9.183", "Si 4.139 6.861 10.554", "Ge 2.757 5.506 9.125", "Ge 1.312 4.122 10.528", "Si -0.046 5.514 11.938", "Si -1.378 4.130 13.321", "Ge 2.785 8.304 11.919", "Ge 1.336 6.917 13.312", "Si -0.050 8.294 14.710", "Si -1.382 6.909 16.096", "Ge -2.765 5.526 14.701", "Ge 1.335 9.689 16.093", "Si 5.499 5.525 17.485", "Ge -2.765 8.302 17.483", "H -0.083 5.286 7.658", "H -1.570 3.881 6.498", "H 1.099 6.715 6.441", "H 2.569 8.284 7.572", "H -1.569 9.432 6.498", "H -0.082 10.836 7.658", "H 2.572 2.734 7.573", "H 1.099 1.168 6.441", "Si -1.381 4.140 18.874", "Ge 1.334 6.916 18.873", "Si -0.050 8.304 20.263", "Si -1.382 6.918 21.651", "Ge -2.766 5.530 20.262", "Ge 1.334 9.693 21.653", "Si 5.498 5.534 23.042", "Si -1.382 9.697 24.431", "Ge -2.765 8.307 23.041", "Ge 1.333 1.373 24.431", "Si -0.049 2.764 25.820", "Si 4.166 6.925 27.204", "Ge 2.780 5.534 25.820", "Ge 1.334 4.151 27.216", "Si -0.056 5.545 28.598", "Ge -2.761 2.760 28.600", "Si -1.381 9.689 18.874", "Ge 1.334 1.367 18.873", "Si -0.050 2.755 20.263", "Si 4.167 6.918 21.652", "Ge 2.783 5.530 20.262", "Ge 1.334 4.145 21.653", "Si -0.051 5.534 23.042", "Si -1.382 4.148 24.431", "Ge 2.784 8.307 23.041", "Ge 1.333 6.922 24.431", "Si -0.049 8.313 25.820", "Si -1.383 6.925 27.204", "Ge -2.768 5.534 25.820", "Ge 1.334 9.699 27.216", "Si 5.493 5.545 28.598", "Ge -2.761 8.309 28.600", "Si -1.382 4.156 29.988", "Ge 1.332 6.929 29.989", "Si -0.039 8.332 31.377", "Si -1.385 6.933 32.724", "Ge -2.782 5.529 31.378", "Ge 1.334 9.704 32.811", "Si 5.463 5.586 34.149", "Si 4.172 4.173 35.545", "Ge -2.724 8.289 34.161", "Ge 1.326 1.393 35.547", "Si 0.040 2.882 36.912", "Ge 2.626 5.392 36.900", "Si -3.279 5.077 39.275", "Si 5.376 5.679 39.401", "Co 1.346 6.929 40.480", "Si 2.763 8.290 41.833", "Si -0.056 8.303 41.805", "Co 1.348 4.157 43.040", "Si 2.729 5.538 44.360", "Si -0.033 5.538 44.366", "Si 0.428 8.790 39.238", "Si -2.690 8.188 39.405", "Co -1.428 4.158 40.479", "Si -0.069 5.572 41.832", "Si -2.796 5.562 41.812", "Co 4.122 6.932 43.100", "Si -0.033 2.777 44.358", "Si 2.729 8.325 44.367", "Si -1.434 6.941 37.823", "Si -1.382 9.705 29.988", "Ge 1.332 1.381 29.989", "Si -0.039 2.783 31.377", "Si -1.385 1.384 32.724", "Ge 2.767 5.529 31.377", "Ge 1.334 4.155 32.811", "Si -0.085 5.586 34.149", "Si -1.376 4.173 35.545", "Ge -2.724 2.740 34.161", "Ge 1.327 6.942 35.547", "Si 0.040 8.430 36.912", "Ge -2.923 5.392 36.900", "Si 2.270 5.076 39.275", "Si -0.173 5.679 39.401", "Co 1.346 1.380 40.480", "Si -2.786 8.290 41.833", "Si -0.056 2.754 41.805", "Co 1.348 9.706 43.040", "Si -2.820 5.538 44.360", "Si 5.515 5.538 44.366", "Si 0.428 3.241 39.238", "Si 2.859 8.188 39.405", "Co 4.121 4.158 40.479", "Si 5.480 5.572 41.832", "Si 2.753 5.562 41.812", "Co -1.427 6.932 43.100", "Si -0.033 8.325 44.358", "Si 2.729 2.776 44.367", "Si 4.115 6.941 37.823", "Co -1.427 4.157 45.639", "Co 1.348 1.383 45.639", "Co 1.348 6.932 45.639", "Co 4.122 4.157 45.639", "Si -0.037 5.542 46.917", "Si -2.815 5.543 46.927", "Co 4.122 6.932 48.193", "Si -0.040 2.770 49.479", "Si 2.735 8.318 49.486", "Co 4.122 4.157 50.751", "Si 5.509 5.544 52.022", "Si 2.734 5.544 52.022", "Si 2.732 2.773 46.917", "Si -0.038 2.771 46.927", "Co 1.347 9.706 48.196", "Si -2.814 5.545 49.479", "Si 5.508 5.545 49.486", "Co 1.347 6.932 50.751", "Si 2.735 8.318 52.022", "Si -0.041 8.318 52.022", "Si 2.732 8.321 46.917", "Si -0.038 8.320 46.927", "Co 1.347 4.157 48.196", "Si 2.735 5.545 49.479", "Si -0.041 5.545 49.486", "Co 1.347 1.383 50.751", "Si 2.735 2.769 52.022", "Si -0.041 2.770 52.022", "Si 5.511 5.542 46.917", "Si 2.733 5.543 46.927", "Co -1.427 6.932 48.193", "Si -0.040 8.319 49.479", "Si 2.735 2.769 49.486", "Co -1.427 4.157 50.751", "Si -0.040 5.544 52.022", "Si -2.815 5.544 52.022"], "doped": ["Si -1.168 4.295 7.810", "Ge 1.553 7.168 7.770", "Si -0.082 8.240 9.126", "Si -1.410 6.860 10.496", "Ge -2.792 5.506 9.068", "Ge 1.311 9.670 10.470", "Si 5.502 5.513 11.879", "Si -1.378 9.677 13.263", "Ge -2.763 8.304 11.860", "Ge 1.337 1.367 13.253", "Si -0.050 2.743 14.650", "Si 4.168 6.906 16.037", "Ge 2.783 5.524 14.642", "Ge 1.335 4.137 16.033", "Si -0.049 5.522 17.426", "Ge 2.784 8.299 17.423", "Si -1.167 9.845 7.810", "Ge 1.554 1.619 7.771", "Si -0.081 2.692 9.126", "Si 4.139 6.861 10.496", "Ge 2.757 5.507 9.067", "Ge 1.312 4.122 10.470", "Si -0.046 5.513 11.879", "Si -1.378 4.128 13.262", "Ge 2.785 8.304 11.861", "Ge 1.337 6.916 13.253", "Si -0.050 8.293 14.651", "Si -1.381 6.907 16.037", "Ge -2.765 5.524 14.642", "Ge 1.336 9.686 16.033", "Si 5.499 5.522 17.425", "Ge -2.766 8.299 17.423", "H -0.083 5.286 7.601", "H -1.570 3.881 6.441", "H 1.099 6.715 6.384", "H 2.569 8.284 7.515", "H -1.569 9.432 6.441", "H -0.082 10.836 7.601", "H 2.572 2.734 7.516", "H 1.099 1.168 6.384", "Si -1.381 4.136 18.815", "Ge 1.335 6.913 18.813", "Si -0.049 8.300 20.203", "Si -1.381 6.914 21.591", "Ge -2.766 5.526 20.202", "Ge 1.334 9.688 21.592", "Si 5.499 5.529 22.981", "Si -1.381 9.692 24.370", "Ge -2.764 8.302 22.980", "Ge 1.335 1.369 24.369", "Si -0.047 2.759 25.758", "Si 4.168 6.921 27.142", "Ge 2.781 5.530 25.759", "Ge 1.334 4.145 27.154", "Si -0.055 5.540 28.536", "Ge -2.759 2.756 28.537", "Si -1.381 9.685 18.814", "Ge 1.334 1.363 18.813", "Si -0.049 2.751 20.203", "Si 4.168 6.914 21.591", "Ge 2.784 5.526 20.202", "Ge 1.335 4.140 21.592", "Si -0.050 5.529 22.981", "Si -1.381 4.143 24.369", "Ge 2.784 8.302 22.981", "Ge 1.334 6.917 24.370", "Si -0.048 8.309 25.760", "Si -1.382 6.921 27.142", "Ge -2.767 5.530 25.758", "Ge 1.336 9.696 27.154", "Si 5.495 5.541 28.537", "Ge -2.761 8.304 28.538", "Si -1.381 4.152 29.926", "Ge 1.332 6.926 29.924", "Si -0.038 8.328 31.312", "Si -1.385 6.934 32.661", "Ge -2.780 5.525 31.317", "Ge 1.335 9.697 32.747", "Si 5.462 5.577 34.083", "Si 4.171 4.173 35.488", "Ge -2.724 8.294 34.096", "Ge 1.325 1.390 35.470", "Si 0.042 2.880 36.834", "Ge 2.634 5.393 36.849", "Si -3.417 5.094 39.156", "Si 5.319 5.723 39.375", "Co 1.347 6.928 40.458", "Si 2.680 8.208 41.855", "Si -0.061 8.318 41.808", "Co 1.353 4.157 43.041", "Si 2.734 5.532 44.372", "Si -0.042 5.538 44.368", "Si 0.368 8.793 39.210", "Si -2.637 8.151 39.379", "Pt -1.429 4.160 40.453", "Si 0.014 5.653 41.856", "Si -2.879 5.643 41.859", "Co 4.125 6.918 43.092", "Si -0.040 2.778 44.374", "Si 2.736 8.328 44.368", "Si -1.420 6.918 37.758", "Si -1.382 9.701 29.925", "Ge 1.332 1.377 29.929", "Si -0.039 2.780 31.318", "Si -1.387 1.378 32.661", "Ge 2.766 5.526 31.312", "Ge 1.332 4.157 32.749", "Si -0.085 5.592 34.089", "Si -1.378 4.172 35.475", "Ge -2.727 2.731 34.100", "Ge 1.324 6.942 35.500", "Si 0.031 8.433 36.863", "Ge -2.925 5.396 36.824", "Si 2.327 5.079 39.246", "Si -0.066 5.727 39.294", "Co 1.343 1.385 40.445", "Si -2.785 8.309 41.821", "Si 0.022 2.679 41.857", "Co 1.343 9.708 43.037", "Si -2.814 5.538 44.374", "Si 5.512 5.534 44.372", "Si 0.562 3.231 39.115", "Si 2.749 8.144 39.299", "Co 4.121 4.160 40.451", "Si 5.478 5.558 41.820", "Si 2.756 5.548 41.816", "Co -1.431 6.948 43.090", "Si -0.038 8.333 44.369", "Si 2.732 2.781 44.373", "Si 4.097 6.970 37.757", "Co -1.427 4.158 45.642", "Co 1.347 1.383 45.640", "Co 1.347 6.932 45.634", "Co 4.122 4.157 45.649", "Si -0.038 5.549 46.919", "Si -2.815 5.547 46.925", "Co 4.122 6.932 48.193", "Si -0.040 2.770 49.478", "Si 2.736 8.318 49.487", "Co 4.122 4.157 50.751", "Si 5.509 5.544 52.022", "Si 2.734 5.544 52.022", "Si 2.732 2.771 46.921", "Si -0.039 2.769 46.924", "Co 1.349 9.706 48.195", "Si -2.814 5.546 49.478", "Si 5.509 5.545 49.487", "Co 1.347 6.932 50.751", "Si 2.735 8.318 52.022", "Si -0.041 8.318 52.022", "Si 2.733 8.316 46.919", "Si -0.037 8.317 46.925", "Co 1.346 4.159 48.195", "Si 2.735 5.546 49.479", "Si -0.041 5.546 49.487", "Co 1.347 1.383 50.751", "Si 2.735 2.769 52.022", "Si -0.041 2.770 52.022", "Si 5.511 5.544 46.921", "Si 2.732 5.547 46.925", "Co -1.427 6.933 48.194", "Si -0.040 8.318 49.478", "Si 2.734 2.769 49.487", "Co -1.427 4.157 50.751", "Si -0.040 5.544 52.022", "Si -2.815 5.544 52.022"]}, "notes_on_the_results": {"warnings": ["In r²SCAN Pt lies lower inside CoSi₂ than on any site that was found at the interface."]}, "run_times": ["r²SCAN relaxation in our DFT code, 15 runs (166 to 167 atoms): 219 to 489 s each on 16 vCPUs (AMD EPYC).", "search of the dopant's sites with the learned potential PET-MAD (166 atoms): 350 s on 16 vCPUs (Intel Xeon).", "r²SCAN single point in our DFT code, 17 runs (2 to 167 atoms): 5 to 1,496 s each on 16 vCPUs (AMD EPYC).", "r²SCAN relaxation in our DFT code, 5 runs (166 to 332 atoms): 211 to 1,335 s each on 32 vCPUs (AMD EPYC).", "r²SCAN single point in our DFT code, 4 runs (166 to 332 atoms): 198 to 564 s each on 32 vCPUs (AMD EPYC).", "HSE06 single point in our DFT code, 6 runs (166 atoms): 226 to 456 s each on 32 vCPUs (AMD EPYC).", "r²SCAN band edges of a bulk crystal in our DFT code, 2 runs (4 atoms): 8 to 9 s each on 16 vCPUs (AMD EPYC).", "HSE06 band edges of a bulk crystal in our DFT code (4 atoms): 20 s on 16 vCPUs (AMD EPYC)."]}